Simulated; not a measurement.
{"what": "The passage of one Zn atom through monolayer 1H-TaS₂ with two S vacancies, one in each face and as close as they can be.", "series": ["Metals through monolayer 1H-TaS₂ with two S vacancies, one in each face and as close as they can be (the metal changes)", "Zn through openings in monolayer 1H-TaS₂ (the opening changes)", "Zn through sheets with two chalcogen vacancies, one in each face and as close as they can be (the sheet changes)"], "method": "Plane-wave PAW DFT in our DFT code, with a smooth cutoff about 360 eV, Gaussian smearing of 0.1 eV, a dipole correction and a search for lower electronic states at each minimum and top. Structures, and every value that names no other method, are from rev-vdW-DF2 on a shifted 2×2 k-mesh, at its own lattice constant. The values of r²SCAN+rVV10, RPBE are single points at those structures, and not their own minima or saddles. RPBE has no dispersion. In our tests r²SCAN+rVV10 made cells of this sheet magnetic with no guest, which is probably false and makes that method's values noisy. Each value under energies includes the change that rev-vdW-DF2 gave on a shifted 4×4 k-mesh. The periodic cell is neutral, with one guest, and the sheet free-standing, with no substrate, metal film or field. Energies are static, with no zero-point or thermal terms, and with collinear spin and no spin–orbit coupling.", "search": "The learned potential PET-MAD-S 1.6 proposed the structures: it dropped the atom on up to ten spots of each face (or of one, where they're alike) and put it at 16 random places in the sheet, all within 2.5 Å of the defect's middle, and relaxed 8 ways through, of which 1 had its minima relaxed in DFT. The minima and tops given here were then relaxed in rev-vdW-DF2, with every atom free and the cell fixed, the tops by a climbing elastic band. The atom was also dropped into the widest channel in rev-vdW-DF2 itself. The path is the lowest over all those hops, which may be joined through copies by symmetry. Hops that looked far lower than the highest weren't climbed. No path was tried on which the atom stays behind in place of one of the sheet's, so a lower route may exist.", "lab_check": "The barriers are unchecked, as we found no measured one for a metal's passage through a known opening. Against related measurements, mostly on supported sheets or bulk crystals, r²SCAN+rVV10 missed two of our marks. Taking a top under the free atom's energy plus 0.3 eV as passable, it gave 4 of 5 reported outcomes (3 of them inferred with DFT's help), but not the only one that was blocked, Au at bilayer silica. For K on graphene it gave a binding 46% (0.46 eV) stronger, and a height just over 7% lower, than those on graphite, against marks of 25% and 7%. It met our marks on 6 bond lengths in graphene's holes (1.2% off on average; 4 are EXAFS fits of N-doped carbon powders) and on adatoms' sites and magnetism (5 of 6 right, but not Co's site).", "known_errors": "The search can miss a lower path or minimum. A second one, with other random starts and twice the effort, moved 5 of 58 random cases' barriers by over 0.1 eV: one down by 0.4 eV (53%), and four up by 8 to 14%. Another learned potential led DFT to a barrier over 0.1 eV lower in 2 of 27 (by 4 to 5%), and to such a deeper minimum in 1 of 28 (by 7% of its binding). Cells about twice as large moved 10 barriers by 0.05 eV on average (1.5% of their mean, but 45% of the smallest), and their binding energies by up to 7%, though the cases that depend most on the k-mesh weren't among them. In 4 cases VASP, on the same structures, differed by up to 0.02 eV in the barrier (at most 8%) and up to 0.13 eV in the binding energy (29% of that one).", "definitions": "A minimum counts if the guest has pulled none of the sheet's atoms from its place and lies within 3.3 Å of the defect's axis, or else only where no other was found. A landing is the lowest such one that an atom dropped from that side relaxed into, which can lie within the sheet, or at which the proposed paths stopped at over 2.1 Å from the middle on that side, if the way from there has the same top. A barrier is the path's top over that landing, so it leaves out the energy to get away again afterwards. The binding energy is the free atom's and the empty sheet's, less that of the deepest minimum that counts, which needn't lie on the path. A height is over the sheet's middle plane, as that lies about the atom. The solid metal is hcp Zn.", "empty_sheet": {"cell": "Ta16S30", "unstrained_lattice_constant_A": 3.325, "faces_are_alike": true, "widest_straight_channel_radius_to_the_nuclei_A": 1.89, "cell_moment_muB": {"rev-vdW-DF2": 0.0, "r²SCAN+rVV10": 0.42, "RPBE": 0.0}, "work_function_of_the_upper_face_eV": 5.96, "about": "This is the lowest form that was found from starts near the plain cut. One whose atoms have hopped to other sites could be lower.", "largest_move_as_the_opening_relaxed_A": 0.08}, "free_atom_moment_muB": {"rev-vdW-DF2": 0.0, "r²SCAN+rVV10": 0.0, "RPBE": 0.0}, "energies": {"barrier_from_above_eV": {"rev-vdW-DF2": 1.44, "r²SCAN+rVV10": 1.27, "RPBE": 1.75}, "binding_energy_eV": {"rev-vdW-DF2": 1.43, "r²SCAN+rVV10": 1.75, "RPBE": 0.96}, "top_over_the_free_atom_eV": {"rev-vdW-DF2": 0.01, "r²SCAN+rVV10": -0.49, "RPBE": 0.8}, "deepest_minimum_over_the_solid_metal_eV": {"rev-vdW-DF2": -0.33}, "top_over_the_solid_metal_eV": {"rev-vdW-DF2": 1.12}, "deepest_minimum_over_an_adatom_on_the_perfect_sheet_eV": {"rev-vdW-DF2": -0.64, "r²SCAN+rVV10": -0.83, "RPBE": -0.7}, "top_over_an_adatom_on_the_perfect_sheet_eV": {"rev-vdW-DF2": 0.8, "r²SCAN+rVV10": 0.43, "RPBE": 1.06}}, "agreement": {"barrier_from_above": "The 3 functionals span 0.48 eV (33% of rev-vdW-DF2's value), and agree on the sign.", "binding_energy": "The 3 functionals span 0.79 eV (55% of rev-vdW-DF2's value), and agree on the sign.", "top_over_the_free_atom": "The 3 functionals span 1.29 eV, and differ in sign."}, "rates": {"about": "log₁₀ of the passages a second of an atom at the upper landing, by Arrhenius's law with an assumed, and not calculated, attempt frequency of 10¹³ per second. It leaves out getting away on the far side, and the atom's leaving by easier ways.", "at_100_C": {"rev-vdW-DF2": -6.4, "r²SCAN+rVV10": -4.2, "RPBE": -10.6, "spread_in_decades": 6.5}, "at_400_C": {"rev-vdW-DF2": 2.2, "r²SCAN+rVV10": 3.5, "RPBE": -0.1, "spread_in_decades": 3.6}}, "landing_from_above": {"height_A": 2.07, "nearest_neighbours_A": {"Ta": [2.81, 2.81, 2.81]}, "guest_hirshfeld_moment_muB": 0.0, "guest_bader_charge_e": 0.21, "largest_move_of_a_sheet_atom_A": 0.04, "cell_moment_muB": {"rev-vdW-DF2": 0.22, "r²SCAN+rVV10": 0.13, "RPBE": 0.89}, "work_function_of_the_upper_face_eV": 5.68}, "top_of_the_path": {"height_A": 0.02, "nearest_neighbours_A": {"Ta": [2.51, 2.51, 2.51]}, "guest_hirshfeld_moment_muB": 0.0, "guest_bader_charge_e": -0.2, "largest_move_of_a_sheet_atom_A": 0.64, "cell_moment_muB": {"rev-vdW-DF2": 0.0, "r²SCAN+rVV10": 0.83, "RPBE": 0.0}, "work_function_of_the_upper_face_eV": 5.8, "energy_of_bending_the_sheet_alone_eV": 1.17}, "path": {"about": "From above to below, in rev-vdW-DF2, without the finer mesh. Energies count from the landing from above, and the images' include the smearing's entropy.", "steps": [{"minimum_eV": 0.0, "height_A": 2.07, "nearest_neighbours_A": {"Ta": [2.81, 2.81, 2.81]}}, {"hop": "climbed", "top_eV": 1.52, "images_height_A": [2.07, 1.58, 0.86, 0.02, -0.68, -1.3, -1.78, -2.07], "images_eV": [0.0, 0.3, 0.96, 1.53, 1.13, 0.54, 0.14, 0.0], "images_cell_moment_muB": [0.2, 0.0, 0.0, 0.0, 0.0, 0.0, 0.0, 0.2]}, {"minimum_eV": 0.0, "height_A": -2.07, "nearest_neighbours_A": {"Ta": [2.81, 2.81, 2.81]}}], "crosses_this_far_from_the_axis_A": 0.0}, "structures": {"about": "Cartesian positions in Å, from rev-vdW-DF2, of the guest and of 24 of the sheet's atoms about its way.", "cell": [[13.302, 0.0, 0.0], [-6.651, 11.52, 0.0], [0.0, 0.0, 17.0]], "empty": ["Ta -1.70 0.98 0.00", "Ta -3.27 3.82 0.00", "S -1.63 2.81 1.59", "S -1.63 2.81 -1.59", "Ta 1.66 -4.81 0.00", "Ta 0.00 -1.87 0.00", "S 1.60 -2.83 1.56", "S 1.60 -2.83 -1.56", "Ta 1.62 0.94 0.00", "S 3.25 0.03 1.56", "S 3.25 0.03 -1.56", "Ta -0.02 3.83 0.00", "S 1.65 2.81 1.55", "S 1.65 2.81 -1.55", "Ta 3.28 -1.90 0.00", "Ta 4.99 0.97 0.00", "Ta 3.32 3.88 0.00", "Ta -4.94 0.92 0.00", "S -3.25 0.01 1.59", "S -3.25 0.01 -1.59", "Ta -1.70 -4.82 0.00", "Ta -3.33 -1.90 0.00", "S -1.61 -2.83 1.55", "S -1.61 -2.83 -1.55"], "landing_from_above": ["Zn -0.04 0.03 2.06", "Ta -1.67 0.96 -0.03", "Ta -3.28 3.80 0.00", "S -1.64 2.83 1.59", "S -1.64 2.82 -1.60", "Ta 1.64 -4.79 0.00", "Ta 0.00 -1.86 -0.02", "S 1.62 -2.84 1.57", "S 1.61 -2.83 -1.57", "Ta 1.62 0.93 -0.02", "S 3.27 0.02 1.57", "S 3.26 0.02 -1.57", "Ta -0.01 3.79 0.00", "S 1.64 2.82 1.57", "S 1.64 2.81 -1.57", "Ta 3.27 -1.89 0.00", "Ta 4.97 0.97 0.00", "Ta 3.31 3.84 0.00", "Ta -4.93 0.94 0.00", "S -3.27 0.00 1.59", "S -3.26 0.01 -1.60", "Ta -1.67 -4.79 0.00", "Ta -3.29 -1.89 0.00", "S -1.63 -2.83 1.57", "S -1.61 -2.83 -1.57"], "top_of_the_path": ["Zn -0.01 0.01 0.02", "Ta -2.17 1.25 0.24", "Ta -3.38 3.85 0.04", "S -1.63 3.00 1.74", "S -1.65 2.85 -1.52", "Ta 1.65 -4.84 -0.02", "Ta 0.01 -2.50 -0.10", "S 1.69 -2.86 1.58", "S 1.74 -2.91 -1.70", "Ta 2.17 1.24 -0.11", "S 3.32 -0.03 1.58", "S 3.39 -0.05 -1.70", "Ta -0.01 3.87 0.02", "S 1.67 2.90 1.59", "S 1.62 2.96 -1.67", "Ta 3.36 -1.94 -0.04", "Ta 5.02 0.99 -0.02", "Ta 3.38 3.84 -0.03", "Ta -5.02 1.00 0.04", "S -3.42 -0.09 1.74", "S -3.30 0.01 -1.52", "Ta -1.64 -4.85 -0.03", "Ta -3.36 -1.93 0.02", "S -1.68 -2.89 1.59", "S -1.75 -2.88 -1.67"]}, "run_times": ["relaxation with rev-vdW-DF2 in our DFT code (3 atoms): 9 s on 8 vCPUs (AMD EPYC).", "starting structures, relaxed by the learned potential PET-MAD-S 1.6 (46 atoms): 27 s on 4 vCPUs (AMD EPYC).", "rev-vdW-DF2 relaxations in our DFT code, with searches for lower electronic states, 17 runs (46 to 47 atoms): 79 to 403 s each on 16 vCPUs (AMD EPYC).", "a search for resting places and paths, by the learned potential PET-MAD-S 1.6 (47 atoms): 453 s on 8 vCPUs (AMD EPYC).", "rev-vdW-DF2 climbing elastic band in our DFT code, with a search for lower electronic states at its top (47 atoms): 899 s on 16 vCPUs (AMD EPYC).", "single points in our DFT code, with searches for lower electronic states, by rev-vdW-DF2, r²SCAN+rVV10, RPBE, 4 runs (1 to 47 atoms): 28 to 2,379 s each on 16 vCPUs (AMD EPYC).", "single points in our DFT code, with searches for lower electronic states, by rev-vdW-DF2 (46 atoms): 88 s on 16 vCPUs (Intel Xeon).", "rev-vdW-DF2 relaxation of the solid metal in our DFT code (2 atoms): 35 s on 8 vCPUs (Intel Xeon)."]}